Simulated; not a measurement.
{"formula": "HfSi2", "space_group": "Cmcm", "property": "core-level binding energy in X-ray photoemission", "of": {"line": "Hf 4f7/2"}, "method": {"name": "HSE06 without the valence electrons' spin–orbit coupling, with a core electron lifted to the Fermi level on one atom in a supercell of 54 atoms, and the valence electrons relaxed (ΔSCF)", "program": "dft", "known_error": "In our tests without moments, this calculation in HSE06 put 15 measured lines of elements past Ti too low by 0.4 to 2.8 eV, so only differences between one element's crystals should be set against measurements."}, "notes": ["The energies are the calculation's own, with no measured line to set their scale. In the supercell, the DFT code's search for a lower state of the electrons was off. Satellites, vibrations and surfaces are left out."], "values": {"binding_energy_from_the_fermi_level_eV": 14.67, "counted_from": "the Fermi level"}, "structure": {"cell": {"a": 3.655, "b": 14.587, "c": 3.642}, "sites": [["Hf", "4c", 0, 0.1058, 0.25], ["Si", "4c", 0, 0.4468, 0.25], ["Si", "4c", 0, 0.7498, 0.25]], "relaxed_in": "r²SCAN", "starting_structure": "a measured one from the Crystallography Open Database"}, "ground_state": {"method": "r²SCAN", "program": "dft", "energy_above_hull_meV_per_atom": 10, "magnetic_order": "none"}, "notes_on_the_results": {"notes": ["The same calculation in plain r²SCAN gives 15.29 eV. Part of that difference is the core's own, and alike in all of the element's crystals."]}, "run_times": {"this_property": ["HSE06 single point (6 atoms, 288 k-points): 69 s on 16 vCPUs (AMD EPYC).", "HSE06 ΔSCF core-level binding energy from a ground state and a spin-polarised core-hole run (54 atoms, 32 k-points): 23 min on 32 vCPUs (AMD EPYC).", "r²SCAN single point (6 atoms, 288 k-points): 8 s on 4 vCPUs (AMD EPYC).", "r²SCAN ΔSCF core-level binding energy from a ground state and a spin-polarised core-hole run (54 atoms, 32 k-points): 2.9 min on 16 vCPUs (AMD EPYC).", "Together these used 14 vCPU-hours."]}}